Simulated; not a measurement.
{"formula": "Y4N2Te2S", "space_group": "C2/m", "property": "lattice thermal conductivity", "of": {"temperature_K": 600}, "method": {"name": "the phonons' Boltzmann equation with three-phonon, four-phonon and isotope scattering, and wave-like tunnelling between branches, on forces from r²SCAN", "program": "The DFT code, phono3py 4.13 and FourPhonon 1.3, with our own scripts for the force constants", "known_error": "In our test of r²SCAN near 300 K on 44 crystals that are bonded in three dimensions, it lay typically 13% above single crystals' measured values and 50% above polycrystals', and one in ten was off by a factor of 2."}, "notes": ["The crystal is taken as perfectly ordered, and any mixing of its elements on one kind of site, as in a solid solution, would usually lower the conductivity, and greatly if their masses differ widely.", "The conductivity is a mean over directions, for the perfect lattice as it is at 0 K, whether or not that survives to this temperature.", "The force constants were fitted to the forces in 158 randomly displaced supercells, with Born charges found by perturbation theory with r²SCAN.", "The strongest bonds set the cubic forces' share, which says little of a loosely held atom.", "The carriers' medians are weighted by the heat that each mode carries, and that of the free path needn't be the product of the other two. These medians follow whichever modes still carry the heat, so more scattering can raise them.", "Branches are counted from the lowest at each wavevector.", "The phonons' mesh has 1,050 wavevectors, and a listed mode's share of the heat is that of all its equivalent wavevectors together. The modes nearest Γ also stand for the longer waves that the mesh misses, so their shares, and those of the lowest frequencies, depend on the mesh.", "Tunnelling between branches is in the conductivity, and is left out of the shares of the heat and of the medians.", "An element's sites are numbered in the order in which the structure lists them.", "Wavevectors q are in the reciprocal axes of the conventional cell.", "The values leave out spin–orbit coupling."], "caution": "The crystal's structure or ground state is in some doubt; see the notes after the results.", "structure": {"cell": {"a": 13.88, "b": 4.023, "c": 10.491, "beta": 131.75}, "sites": [["Y", "4i", 0.2406, 0, 0.3623], ["Y", "4i", 0.4493, 0, 0.1405], ["N", "4i", 0.3482, 0, 0.6412], ["Te", "4i", 0.1548, 0, 0.7596], ["S", "2a", 0, 0, 0]], "relaxed_in": "r²SCAN", "starting_structure": "a calculated one, made by putting other elements into a structure from the Materials Project or the Crystallography Open Database and relaxing it with the learned potential PET-OMat"}, "values": {"conductivity_W_per_m_K": 2.2, "conductivity_by_axis_W_per_m_K": {"a": 2.2, "b": 2.7, "c": 2.0}, "principal_conductivities_W_per_m_K": [1.7, 2.2, 2.7], "isotopically_pure_conductivity_W_per_m_K": 2.2, "conductivity_in_100_nm_grains_W_per_m_K": 1.8, "conductivity_by_axis_within_one_100_nm_grain_W_per_m_K": {"a": 1.7, "b": 2.3, "c": 1.5}, "frequency_below_which_heat_is_carried_in_100_nm_grains_cm-1": {"50%": 69, "90%": 219}, "percent_of_heat_by_the_lowest_three_branches_in_100_nm_grains": 53, "lattice_thermal_diffusivity_mm2_per_s": 1.3, "isochoric_heat_capacity_MJ_per_m3_K": 1.65, "heat_carriers": {"median_free_path_nm": 11, "median_speed_km_per_s": 2.3, "median_lifetime_ps": 4.8, "percent_of_heat_capacity_that_carries_half_the_heat": 2.1}, "frequency_below_which_heat_is_carried_cm-1": {"50%": 57, "90%": 172}, "percent_of_heat_by_frequency_cm-1": {"0 to 50": 44, "50 to 100": 32, "100 to 150": 12, "150 to 200": 4, "200 to 250": 1, "250 to 300": 0, "300 to 350": 0, "350 to 400": 1, "400 to 450": 1, "over 450": 5}, "percent_of_heat_by_branch": {"1": 21, "2": 20, "3": 20, "4": 6, "5": 3, "6": 4, "7 to 27": 26}, "modes_that_carry_the_most_heat": [{"branch": 3, "at": "q = (1/5, 0, −2/35)", "equivalent_wavevectors": 2, "frequency_cm-1": 22, "speed_km_per_s": 4.7, "lifetime_ps": 43, "percent_of_heat": 2.7}, {"branch": 3, "at": "q = (0, 1/15, 0)", "equivalent_wavevectors": 2, "frequency_cm-1": 29, "speed_km_per_s": 5.1, "lifetime_ps": 19, "percent_of_heat": 1.7}, {"branch": 3, "at": "q = (1/5, 0, −1/5)", "equivalent_wavevectors": 2, "frequency_cm-1": 31, "speed_km_per_s": 4.7, "lifetime_ps": 20, "percent_of_heat": 1.5}, {"branch": 2, "at": "q = (1/5, 1/15, −1/5)", "equivalent_wavevectors": 4, "frequency_cm-1": 23, "speed_km_per_s": 2.6, "lifetime_ps": 38, "percent_of_heat": 1.4}, {"branch": 1, "at": "q = (1/5, 0, −2/35)", "equivalent_wavevectors": 2, "frequency_cm-1": 13, "speed_km_per_s": 3.5, "lifetime_ps": 40, "percent_of_heat": 1.4}, {"branch": 1, "at": "q = (0, 1/15, 0)", "equivalent_wavevectors": 2, "frequency_cm-1": 15, "speed_km_per_s": 2.6, "lifetime_ps": 56, "percent_of_heat": 1.3}, {"branch": 3, "at": "q = (0, 1/15, 1/7)", "equivalent_wavevectors": 4, "frequency_cm-1": 39, "speed_km_per_s": 4.3, "lifetime_ps": 11, "percent_of_heat": 1.1}, {"branch": 1, "at": "q = (0, 0, 1/7)", "equivalent_wavevectors": 2, "frequency_cm-1": 12, "speed_km_per_s": 2.6, "lifetime_ps": 46, "percent_of_heat": 1.1}], "heat_capacity_weighted_anharmonic_linewidth_percent_of_frequency": 3.0, "cubic_forces_at_classical_thermal_displacements_percent_of_harmonic": 21, "four_phonon_percent_of_heat_carrying_phonons_scattering": 10, "tunnelling_percent_of_conductivity": 8}, "ground_state": {"method": "r²SCAN", "program": "dft", "energy_above_hull_meV_per_atom": 2, "magnetic_order": "none"}, "notes_on_the_results": {"notes": ["The direction of the lowest principal value lies 4° from the normal to a and b.", "The conductivity would be 12% higher without four-phonon scattering, and 1% lower in the relaxation-time approximation.", "Our own correction for the longest sound waves, which phono3py's mesh samples poorly, gives 9% of the conductivity.", "The grains' walls are taken to scatter every phonon. The conductivity in grains includes 0.17 W/(m K) of tunnelling, which was calculated again with the walls' scattering added to the modes' widths. The values by axis within one grain include tunnelling.", "Tunnelling isn't calculated again for the mean values without four-phonon scattering and with one isotope of each element, but is held at 0.17 W/(m K).", "By the fitted force constants, the lowest optical mode at Γ is 70 cm⁻¹, with 59% of its kinetic energy on Te and 36% on Y (26% on Y1 and 10% on Y2); and the lowest mode of the waves that double the cell, at q = (0, 0, 1/2), is 35 cm⁻¹, moving the atoms mostly along a, with 50% of its kinetic energy on Y (32% on Y2 and 17% on Y1) and 41% on Te. Under 40 cm⁻¹ the fit can be off by tens of cm⁻¹, and can hide a weak instability. A mode can be low because its atoms are heavy, so these shares needn't show which atom is held most loosely.", "A separate calculation of its harmonic spectrum, by frozen waves, found no imaginary mode at its own wavevectors.", "The remaining notes are on the crystal's structure and ground state.", "Without spin–orbit coupling, a narrow gap in r²SCAN of a compound of Sb, Te, Hg or Tl can be too wide as well as too narrow."]}, "run_times": {"this_property": ["Drawing of randomly displaced supercells: 2 s on 4 vCPUs (AMD EPYC).", "r²SCAN single point, 74 runs: from 7 s (45 atoms, 6 k-points) to 21 s (45 atoms, 12 k-points) on 16 vCPUs, summing to 15 min.", "r²SCAN single point, 88 runs: from 14 s (27 atoms, 2×2×2 k-mesh) to 29 s (36 atoms, 2×2×2 k-mesh) on 4 vCPUs (AMD EPYC), summing to 33 min.", "r²SCAN DFPT permittivity and Born charges with their ground state (9 atoms, 120 k-points, further k-points of its own for the field's response): 52 s on 16 vCPUs (AMD EPYC).", "phono3py and FourPhonon, phonon Boltzmann transport with three-phonon scattering and randomly sampled four-phonon processes, after a fit of force constants to given forces (9 atoms, 1,050 three-phonon q-points): 6.4 min on 16 vCPUs (AMD EPYC).", "Together these used 8.2 vCPU-hours."]}}